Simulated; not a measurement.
{"formula": "Ca3As4", "space_group": "Fdd2", "property": "effective masses", "method": {"name": "r²SCAN+rVV10 without spin–orbit coupling or phonons, as the bare bands' conductivity masses, averaged over each edge's carriers at 300 K", "program": "The DFT code and BoltzTraP2 26.3.1", "known_error": "In our tests against HSE06 with spin–orbit coupling, r²SCAN's mean masses were 8% off for the electrons of 12 semiconductors and 13% off for the holes of nine, which were mostly too light."}, "notes": ["A carrier's mass is the harmonic mean over directions.", "The distance to the next band is the least at one k-point, among the states within 0.1 eV of the edge.", "Coordinates of k are in the reciprocal axes of the conventional cell."], "caution": "The crystal's structure or ground state is in some doubt; see the notes after the results.", "values": {"electron_mass_mₑ": 0.36, "electron_masses_by_direction_mₑ": {"along c": 0.26, "along b": 0.28, "along a": 1.1}, "electron_density_of_states_mass_mₑ": 0.38, "effective_density_of_conduction_states_at_300_K_per_cm3": 6e+18, "conduction_bottom_at": "Γ", "distance_to_the_next_conduction_band_eV": 0.12, "hole_mass_mₑ": 1.3, "hole_masses_by_direction_mₑ": {"along a": 0.84, "along c": 1.1, "along b": 3.5}, "hole_density_of_states_mass_mₑ": 2.8, "effective_density_of_valence_states_at_300_K_per_cm3": 1.2e+20, "valence_top_at": "near k = (0, 0.08, 0.43)", "distance_to_the_next_valence_band_eV": 0.07}, "structure": {"cell": {"a": 14.242, "b": 16.889, "c": 5.686}, "sites": [["Ca", "8a", 0, 0, 0], ["Ca", "16b", 0.0045, 0.1669, 0.4563], ["As", "16b", 0.0831, 0.3312, 0.4636], ["As", "16b", 0.0889, 0.4949, 0.0034]], "relaxed_in": "r²SCAN+rVV10", "starting_structure": "a calculated one, made by putting other elements into a structure from the Materials Project or the Crystallography Open Database and relaxing it with the learned potential PET-OMat"}, "ground_state": {"method": "r²SCAN+rVV10", "program": "dft", "energy_above_hull_meV_per_atom": 3, "magnetic_order": "none"}, "notes_on_the_results": {"notes": ["The remaining notes are on the crystal's structure and ground state.", "At its size, the gap in r²SCAN+rVV10 is typically 20 to 40% too narrow, by our tests, and can be under half the real one."]}, "run_times": {"this_property": ["r²SCAN+rVV10 single point with band energies, 6 runs (14 atoms, 81 k-points): from 14 s (bands at 37 k-points) to 59 s (bands at 320 k-points) on 16 vCPUs (AMD EPYC), summing to 4.0 min.", "r²SCAN+rVV10 single point with band energies (14 atoms, 81 k-points, bands at 1 k-point): 29 s on 4 vCPUs (AMD EPYC).", "BoltzTraP2, band interpolation and Boltzmann transport (14 atoms, 5 bands, 712 irreducible k-points): 13 s on 4 vCPUs (Intel Xeon).", "Together these used 67 vCPU-minutes."]}}